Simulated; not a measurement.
{"formula": "GaAlO3", "space_group": "Pna2_1", "property": "electronic permittivity and Born charges", "method": {"name": "HSE06 perturbation theory, with the ions held, on the structure from r²SCAN", "program": "dft", "known_error": "In our tests of HSE06 on 19 crystals without moments, the electronic permittivity was typically 2% from the measured one, and at worst 35% too low."}, "notes": ["Those differ slightly, which adds to the error of any difference between the runs, and can by itself fail a check.", "The indices and the reflectance, at normal incidence, hold well below the gap and above the vibrations, and the polarisability is by Clausius and Mossotti's relation. A single permittivity is a mean over directions, and the single index and the reflectance follow from the mean electronic permittivity. The principal indices are listed lowest first, and the birefringence is their spread.", "Tensors have x along a and y in the plane of a and b, and a Born tensor is that of the atom at its site's listed position, with a row for each direction of the field. An element's sites are numbered in the structure's order.", "The structure's stability wasn't tested in HSE06.", "The remaining notes are on the crystal's structure and ground state.", "The gap in r²SCAN is typically 20 to 30% too narrow, by our tests."], "caution": "Some of these results are doubtful; see the notes after them.", "values": {"electronic_permittivity": 3.34, "refractive_index": 1.83, "principal_refractive_indices": [1.81, 1.833, 1.839], "birefringence": 0.029, "reflectance_below_the_gap": 0.086, "electronic_polarisability_Å3_per_formula_unit": 4.98, "electronic_permittivity_tensor": [[3.38, 0, 0], [0, 3.36, 0], [0, 0, 3.28]], "born_charges_e": [{"site": "Ga1", "mean": 2.91, "tensor": [[2.85, -0.16, 0.02], [0.17, 2.89, -0.05], [-0.06, -0.07, 3.01]]}, {"site": "Ga2", "mean": 3.12, "tensor": [[3.36, -0.11, -0.04], [-0.13, 3.16, 0.02], [0, -0.08, 2.84]]}, {"site": "Al1", "mean": 3.06, "tensor": [[3.11, 0.26, 0], [0.04, 3.16, 0.1], [0.12, 0.03, 2.9]]}, {"site": "Al2", "mean": 3.12, "tensor": [[3.1, 0.04, -0.03], [0.05, 3.02, 0.1], [-0.06, 0.23, 3.26]]}, {"site": "O1", "mean": -2.19, "tensor": [[-2.4, 0.06, 0.22], [0.09, -2.02, 0.11], [0.19, 0.1, -2.17]]}, {"site": "O2", "mean": -1.94, "tensor": [[-2.12, 0.15, -0.23], [0.1, -2.01, -0.42], [-0.21, -0.36, -1.69]]}, {"site": "O3", "mean": -2.05, "tensor": [[-1.97, -0.05, -0.08], [-0.15, -2.18, -0.16], [-0.04, -0.2, -2.0]]}, {"site": "O4", "mean": -1.99, "tensor": [[-2.0, 0.06, 0.19], [0.03, -2.02, 0.32], [0.24, 0.38, -1.94]]}, {"site": "O5", "mean": -1.97, "tensor": [[-2.0, 0, -0.18], [0.03, -2.05, -0.38], [-0.19, -0.42, -1.87]]}, {"site": "O6", "mean": -2.08, "tensor": [[-1.93, 0, -0.05], [-0.06, -1.96, 0.08], [-0.08, 0.12, -2.34]]}]}, "structure": {"cell": {"a": 4.94, "b": 8.513, "c": 9.063}, "sites": [["Ga", "4a", 0.1811, 0.1495, 0], ["Ga", "4a", 0.1848, 0.8421, 0.1862], ["Al", "4a", 0.1787, 0.4659, 0.2016], ["Al", "4a", 0.1888, 0.1576, 0.4093], ["O", "4a", 0.0175, 0.6793, 0.0592], ["O", "4a", 0.0301, 0.3359, 0.0597], ["O", "4a", 0.0372, 0.0126, 0.5605], ["O", "4a", 0.1491, 0.8308, 0.8223], ["O", "4a", 0.1511, 0.5073, 0.7909], ["O", "4a", 0.1685, 0.155, 0.7954]], "relaxed_in": "r²SCAN", "starting_structure": "a calculated one from the Materials Project"}, "ground_state": {"method": "r²SCAN", "program": "dft", "energy_above_hull_meV_per_atom": 30, "magnetic_order": "none"}, "notes_on_the_results": {"notes": ["The field's k-mesh was a little too coarse. So HSE06's response is corrected by two thirds of the change that r²SCAN shows from that mesh to a converged one, since HSE06's electronic permittivity changed by about that share in our tests. Uncorrected, the mean electronic permittivity is 3.33."]}, "run_times": {"this_property": ["HSE06 single point (40 atoms, 12 k-points): 21 s on 16 vCPUs (AMD EPYC).", "HSE06 DFPT permittivity and Born charges with their ground state (40 atoms, 12 k-points): 22 min on 16 vCPUs (AMD EPYC).", "r²SCAN DFPT permittivity and Born charges with their ground state (40 atoms, 12 k-points): 2.3 min on 16 vCPUs (AMD EPYC).", "r²SCAN DFPT permittivity and Born charges with their ground state (40 atoms, 24 k-points, further k-points of its own for the field's response): 35 s on 16 vCPUs (AMD EPYC).", "Together these used 6.8 vCPU-hours."]}}